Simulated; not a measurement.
{"series": "insertion in a surface bond, as the reaction changes (crystal: GaN; face: (000-1); cover of the other sites: H; at a surface N atom, with one top atom in four uncovered)", "what_changes": "the reaction", "about": "These values are gathered from the members' own records, and the series may have further members that aren't given here. A pair of members is compared in the methods that have both. The methods disagree on it if two put it in opposite orders, each by more than any stated margin, and it's otherwise too close to tell if one is within that margin. Signs are counted likewise. A percentage is null where the mean size is within the margin. Agreement between methods doesn't show that they're right.", "quantities": [{"quantity": "the barrier from the lowest earlier minimum on the surface to the saddle, in eV", "methods_and_checks": ["Plane-wave PAW DFT on slabs in the DFT code, with no zero-point terms. A learned potential proposed the structures, r²SCAN+rVV10 converged them, and any other method is a single point on those. This sort of step hasn't been checked against measurements. Where 17 of our saddles' energies from the gas were set against experiments, mostly for small molecules on silicon and metals, r²SCAN+rVV10 was off by 0.38 eV on average (70% of their mean size), and too low in 16. On the same structures the error was 0.30 eV (55%) in rev-vdW-DF2, 0.28 eV (51%) in RPBE. RPBE has no dispersion term, so can put a state that dispersion binds, as it does a large adsorbed molecule, far too high. The methods' agreement is therefore also counted without it."], "members": [{"member": "AlCH₃(g) + H* → AlH(CH₃)*", "r²SCAN+rVV10": 0.89, "HSE06-D3(BJ)": 1.02, "rev-vdW-DF2": 0.85, "RPBE": 0.79, "ωB97M-V": 1.16}, {"member": "GaCH₃(g) + H* → GaH(CH₃)*", "r²SCAN+rVV10": 1.09, "HSE06-D3(BJ)": 1.24, "rev-vdW-DF2": 1.1, "RPBE": 1.07, "ωB97M-V": 1.4}, {"member": "GaCl(g) + H* → GaHCl*", "r²SCAN+rVV10": 1.77, "HSE06-D3(BJ)": 1.95, "rev-vdW-DF2": 1.81, "RPBE": 1.77, "ωB97M-V": 2.12}, {"member": "GaH(g) + H* → GaH₂*", "r²SCAN+rVV10": 1.25, "HSE06-D3(BJ)": 1.43, "rev-vdW-DF2": 1.25, "RPBE": 1.24, "ωB97M-V": 1.58}, {"member": "InCH₃(g) + H* → InH(CH₃)*", "r²SCAN+rVV10": 1.53, "HSE06-D3(BJ)": 1.68, "rev-vdW-DF2": 1.51, "RPBE": 1.51, "ωB97M-V": 1.78}, {"member": "SiH₂(g) + H* → SiH₃*", "note": "Its own record lists a doubt.", "r²SCAN+rVV10": 2.93, "HSE06-D3(BJ)": 3.14, "rev-vdW-DF2": 2.79, "RPBE": 2.74, "ωB97M-V": 3.23}], "agreement": {"margin": 0.03, "all methods but RPBE": {"on_each_member's_sign": {"agree": 6, "disagree": 0}, "on_each_pair's_order": {"agree": 15, "disagree": 0}}, "all methods": {"on_each_member's_sign": {"agree": 6, "disagree": 0}, "on_each_pair's_order": {"agree": 15, "disagree": 0}}, "HSE06-D3(BJ) against r²SCAN+rVV10": {"on_each_member's_sign": {"agree": 6, "disagree": 0}, "on_each_pair's_order": {"agree": 15, "disagree": 0}, "mean_difference": 0.167, "mean_absolute_difference_as_percent_of_the_mean_size": 10.6, "mean_absolute_difference_in_changes_between_members_as_percent_of_their_mean_size": 4.2}, "rev-vdW-DF2 against r²SCAN+rVV10": {"on_each_member's_sign": {"agree": 6, "disagree": 0}, "on_each_pair's_order": {"agree": 15, "disagree": 0}, "mean_difference": -0.025, "mean_absolute_difference_as_percent_of_the_mean_size": 2.6, "mean_absolute_difference_in_changes_between_members_as_percent_of_their_mean_size": 8.5}, "ωB97M-V against r²SCAN+rVV10": {"on_each_member's_sign": {"agree": 6, "disagree": 0}, "on_each_pair's_order": {"agree": 15, "disagree": 0}, "mean_difference": 0.302, "mean_absolute_difference_as_percent_of_the_mean_size": 19.1, "mean_absolute_difference_in_changes_between_members_as_percent_of_their_mean_size": 5.5}, "RPBE against r²SCAN+rVV10": {"on_each_member's_sign": {"agree": 6, "disagree": 0}, "on_each_pair's_order": {"agree": 15, "disagree": 0}, "mean_difference": -0.0567, "mean_absolute_difference_as_percent_of_the_mean_size": 3.6, "mean_absolute_difference_in_changes_between_members_as_percent_of_their_mean_size": 9.7}}}, {"quantity": "the largest rise on the whole way from the reactants to the products, any desorption included, in eV", "methods_and_checks": ["Plane-wave PAW DFT on slabs in the DFT code, with no zero-point terms. A learned potential proposed the structures, r²SCAN+rVV10 converged them, and any other method is a single point on those. This sort of step hasn't been checked against measurements. Where 17 of our saddles' energies from the gas were set against experiments, mostly for small molecules on silicon and metals, r²SCAN+rVV10 was off by 0.38 eV on average (70% of their mean size), and too low in 16. On the same structures the error was 0.30 eV (55%) in rev-vdW-DF2, 0.28 eV (51%) in RPBE. RPBE has no dispersion term, so can put a state that dispersion binds, as it does a large adsorbed molecule, far too high. The methods' agreement is therefore also counted without it."], "members": [{"member": "AlCH₃(g) + H* → AlH(CH₃)*", "r²SCAN+rVV10": 0.89, "HSE06-D3(BJ)": 1.02, "rev-vdW-DF2": 0.85, "RPBE": 0.79, "ωB97M-V": 1.16}, {"member": "GaCH₃(g) + H* → GaH(CH₃)*", "r²SCAN+rVV10": 1.09, "HSE06-D3(BJ)": 1.24, "rev-vdW-DF2": 1.1, "RPBE": 1.07, "ωB97M-V": 1.4}, {"member": "GaCl(g) + H* → GaHCl*", "r²SCAN+rVV10": 1.77, "HSE06-D3(BJ)": 1.95, "rev-vdW-DF2": 1.81, "RPBE": 1.77, "ωB97M-V": 2.12}, {"member": "GaH(g) + H* → GaH₂*", "r²SCAN+rVV10": 1.25, "HSE06-D3(BJ)": 1.43, "rev-vdW-DF2": 1.25, "RPBE": 1.24, "ωB97M-V": 1.58}, {"member": "InCH₃(g) + H* → InH(CH₃)*", "r²SCAN+rVV10": 1.53, "HSE06-D3(BJ)": 1.68, "rev-vdW-DF2": 1.51, "RPBE": 1.51, "ωB97M-V": 1.78}, {"member": "SiH₂(g) + H* → SiH₃*", "note": "Its own record lists a doubt.", "r²SCAN+rVV10": 2.93, "HSE06-D3(BJ)": 3.14, "rev-vdW-DF2": 2.79, "RPBE": 2.74, "ωB97M-V": 3.23}], "agreement": {"margin": 0.03, "all methods but RPBE": {"on_each_member's_sign": {"agree": 6, "disagree": 0}, "on_each_pair's_order": {"agree": 15, "disagree": 0}}, "all methods": {"on_each_member's_sign": {"agree": 6, "disagree": 0}, "on_each_pair's_order": {"agree": 15, "disagree": 0}}, "HSE06-D3(BJ) against r²SCAN+rVV10": {"on_each_member's_sign": {"agree": 6, "disagree": 0}, "on_each_pair's_order": {"agree": 15, "disagree": 0}, "mean_difference": 0.167, "mean_absolute_difference_as_percent_of_the_mean_size": 10.6, "mean_absolute_difference_in_changes_between_members_as_percent_of_their_mean_size": 4.2}, "rev-vdW-DF2 against r²SCAN+rVV10": {"on_each_member's_sign": {"agree": 6, "disagree": 0}, "on_each_pair's_order": {"agree": 15, "disagree": 0}, "mean_difference": -0.025, "mean_absolute_difference_as_percent_of_the_mean_size": 2.6, "mean_absolute_difference_in_changes_between_members_as_percent_of_their_mean_size": 8.5}, "ωB97M-V against r²SCAN+rVV10": {"on_each_member's_sign": {"agree": 6, "disagree": 0}, "on_each_pair's_order": {"agree": 15, "disagree": 0}, "mean_difference": 0.302, "mean_absolute_difference_as_percent_of_the_mean_size": 19.1, "mean_absolute_difference_in_changes_between_members_as_percent_of_their_mean_size": 5.5}, "RPBE against r²SCAN+rVV10": {"on_each_member's_sign": {"agree": 6, "disagree": 0}, "on_each_pair's_order": {"agree": 15, "disagree": 0}, "mean_difference": -0.0567, "mean_absolute_difference_as_percent_of_the_mean_size": 3.6, "mean_absolute_difference_in_changes_between_members_as_percent_of_their_mean_size": 9.7}}}, {"quantity": "the saddle's energy from the gas, in eV", "methods_and_checks": ["Plane-wave PAW DFT on slabs in the DFT code, with no zero-point terms. A learned potential proposed the structures, r²SCAN+rVV10 converged them, and any other method is a single point on those. This sort of step hasn't been checked against measurements. Where 17 of our saddles' energies from the gas were set against experiments, mostly for small molecules on silicon and metals, r²SCAN+rVV10 was off by 0.38 eV on average (70% of their mean size), and too low in 16. On the same structures the error was 0.30 eV (55%) in rev-vdW-DF2, 0.28 eV (51%) in RPBE. RPBE has no dispersion term, so can put a state that dispersion binds, as it does a large adsorbed molecule, far too high. The methods' agreement is therefore also counted without it."], "members": [{"member": "AlCH₃(g) + H* → AlH(CH₃)*", "r²SCAN+rVV10": -0.89, "HSE06-D3(BJ)": -0.83, "rev-vdW-DF2": -0.71, "RPBE": -0.12, "ωB97M-V": -0.44}, {"member": "GaCH₃(g) + H* → GaH(CH₃)*", "r²SCAN+rVV10": -0.26, "HSE06-D3(BJ)": -0.18, "rev-vdW-DF2": -0.03, "RPBE": 0.6, "ωB97M-V": 0.16}, {"member": "GaCl(g) + H* → GaHCl*", "r²SCAN+rVV10": 0.21, "HSE06-D3(BJ)": 0.27, "rev-vdW-DF2": 0.5, "RPBE": 1.11, "ωB97M-V": 0.62}, {"member": "GaH(g) + H* → GaH₂*", "r²SCAN+rVV10": -0.34, "HSE06-D3(BJ)": -0.21, "rev-vdW-DF2": -0.08, "RPBE": 0.43, "ωB97M-V": 0.14}, {"member": "InCH₃(g) + H* → InH(CH₃)*", "r²SCAN+rVV10": 0.25, "HSE06-D3(BJ)": 0.31, "rev-vdW-DF2": 0.44, "RPBE": 1.12, "ωB97M-V": 0.55}, {"member": "SiH₂(g) + H* → SiH₃*", "note": "Its own record lists a doubt.", "r²SCAN+rVV10": 0.1, "HSE06-D3(BJ)": 0.17, "rev-vdW-DF2": 0.21, "RPBE": 0.74, "ωB97M-V": 0.51}], "agreement": {"margin": 0.03, "all methods but RPBE": {"on_each_member's_sign": {"agree": 4, "disagree": 2}, "on_each_pair's_order": {"agree": 13, "disagree": 1, "too_close_to_tell": 1}}, "all methods": {"on_each_member's_sign": {"agree": 4, "disagree": 2}, "on_each_pair's_order": {"agree": 13, "disagree": 1, "too_close_to_tell": 1}}, "HSE06-D3(BJ) against r²SCAN+rVV10": {"on_each_member's_sign": {"agree": 6, "disagree": 0}, "on_each_pair's_order": {"agree": 14, "disagree": 0, "too_close_to_tell": 1}, "mean_difference": 0.0767, "mean_absolute_difference_as_percent_of_the_mean_size": 22.4, "mean_absolute_difference_in_changes_between_members_as_percent_of_their_mean_size": 5.4}, "rev-vdW-DF2 against r²SCAN+rVV10": {"on_each_member's_sign": {"agree": 5, "disagree": 0, "too_close_to_tell": 1}, "on_each_pair's_order": {"agree": 14, "disagree": 1}, "mean_difference": 0.21, "mean_absolute_difference_as_percent_of_the_mean_size": 61.5, "mean_absolute_difference_in_changes_between_members_as_percent_of_their_mean_size": 15.3}, "ωB97M-V against r²SCAN+rVV10": {"on_each_member's_sign": {"agree": 4, "disagree": 2}, "on_each_pair's_order": {"agree": 13, "disagree": 1, "too_close_to_tell": 1}, "mean_difference": 0.412, "mean_absolute_difference_as_percent_of_the_mean_size": 120.5, "mean_absolute_difference_in_changes_between_members_as_percent_of_their_mean_size": 13.4}, "RPBE against r²SCAN+rVV10": {"on_each_member's_sign": {"agree": 4, "disagree": 2}, "on_each_pair's_order": {"agree": 14, "disagree": 0, "too_close_to_tell": 1}, "mean_difference": 0.802, "mean_absolute_difference_as_percent_of_the_mean_size": 234.6, "mean_absolute_difference_in_changes_between_members_as_percent_of_their_mean_size": 21.9}}}, {"quantity": "the adsorption energy, in eV", "methods_and_checks": ["Plane-wave PAW DFT on slabs in the DFT code, with no zero-point terms. A learned potential proposed the structures, r²SCAN+rVV10 converged them, and any other method is a single point on those. This sort of step hasn't been checked against measurements. Where 17 of our saddles' energies from the gas were set against experiments, mostly for small molecules on silicon and metals, r²SCAN+rVV10 was off by 0.38 eV on average (70% of their mean size), and too low in 16. On the same structures the error was 0.30 eV (55%) in rev-vdW-DF2, 0.28 eV (51%) in RPBE. RPBE has no dispersion term, so can put a state that dispersion binds, as it does a large adsorbed molecule, far too high. The methods' agreement is therefore also counted without it."], "members": [{"member": "AlCH₃(g) + H* → AlH(CH₃)*", "r²SCAN+rVV10": -1.79, "HSE06-D3(BJ)": -1.85, "rev-vdW-DF2": -1.56, "RPBE": -0.92, "ωB97M-V": -1.61}, {"member": "GaCH₃(g) + H* → GaH(CH₃)*", "r²SCAN+rVV10": -1.35, "HSE06-D3(BJ)": -1.42, "rev-vdW-DF2": -1.13, "RPBE": -0.47, "ωB97M-V": -1.24}, {"member": "GaCl(g) + H* → GaHCl*", "r²SCAN+rVV10": -1.56, "HSE06-D3(BJ)": -1.68, "rev-vdW-DF2": -1.31, "RPBE": -0.67, "ωB97M-V": -1.5}, {"member": "GaH(g) + H* → GaH₂*", "r²SCAN+rVV10": -1.58, "HSE06-D3(BJ)": -1.64, "rev-vdW-DF2": -1.33, "RPBE": -0.81, "ωB97M-V": -1.44}, {"member": "InCH₃(g) + H* → InH(CH₃)*", "r²SCAN+rVV10": -1.29, "HSE06-D3(BJ)": -1.38, "rev-vdW-DF2": -1.07, "RPBE": -0.39, "ωB97M-V": -1.23}, {"member": "SiH₂(g) + H* → SiH₃*", "note": "Its own record lists a doubt.", "r²SCAN+rVV10": -2.83, "HSE06-D3(BJ)": -2.97, "rev-vdW-DF2": -2.59, "RPBE": -2.0, "ωB97M-V": -2.72}], "agreement": {"margin": 0.03, "all methods but RPBE": {"on_each_member's_sign": {"agree": 6, "disagree": 0}, "on_each_pair's_order": {"agree": 13, "disagree": 0, "too_close_to_tell": 2}}, "all methods": {"on_each_member's_sign": {"agree": 6, "disagree": 0}, "on_each_pair's_order": {"agree": 13, "disagree": 1, "too_close_to_tell": 1}}, "HSE06-D3(BJ) against r²SCAN+rVV10": {"on_each_member's_sign": {"agree": 6, "disagree": 0}, "on_each_pair's_order": {"agree": 14, "disagree": 0, "too_close_to_tell": 1}, "mean_difference": -0.09, "mean_absolute_difference_as_percent_of_the_mean_size": 5.2, "mean_absolute_difference_in_changes_between_members_as_percent_of_their_mean_size": 6.6}, "rev-vdW-DF2 against r²SCAN+rVV10": {"on_each_member's_sign": {"agree": 6, "disagree": 0}, "on_each_pair's_order": {"agree": 14, "disagree": 0, "too_close_to_tell": 1}, "mean_difference": 0.235, "mean_absolute_difference_as_percent_of_the_mean_size": 13.6, "mean_absolute_difference_in_changes_between_members_as_percent_of_their_mean_size": 2.8}, "ωB97M-V against r²SCAN+rVV10": {"on_each_member's_sign": {"agree": 6, "disagree": 0}, "on_each_pair's_order": {"agree": 13, "disagree": 0, "too_close_to_tell": 2}, "mean_difference": 0.11, "mean_absolute_difference_as_percent_of_the_mean_size": 6.3, "mean_absolute_difference_in_changes_between_members_as_percent_of_their_mean_size": 9.3}, "RPBE against r²SCAN+rVV10": {"on_each_member's_sign": {"agree": 6, "disagree": 0}, "on_each_pair's_order": {"agree": 14, "disagree": 0, "too_close_to_tell": 1}, "mean_difference": 0.857, "mean_absolute_difference_as_percent_of_the_mean_size": 49.4, "mean_absolute_difference_in_changes_between_members_as_percent_of_their_mean_size": 9.3}}}, {"quantity": "the reaction energy, in eV", "methods_and_checks": ["Plane-wave PAW DFT on slabs in the DFT code, with no zero-point terms. A learned potential proposed the structures, r²SCAN+rVV10 converged them, and any other method is a single point on those. This sort of step hasn't been checked against measurements. Where 17 of our saddles' energies from the gas were set against experiments, mostly for small molecules on silicon and metals, r²SCAN+rVV10 was off by 0.38 eV on average (70% of their mean size), and too low in 16. On the same structures the error was 0.30 eV (55%) in rev-vdW-DF2, 0.28 eV (51%) in RPBE. RPBE has no dispersion term, so can put a state that dispersion binds, as it does a large adsorbed molecule, far too high. The methods' agreement is therefore also counted without it."], "members": [{"member": "AlCH₃(g) + H* → AlH(CH₃)*", "r²SCAN+rVV10": -3.03, "HSE06-D3(BJ)": -2.98, "rev-vdW-DF2": -2.65, "RPBE": -2.1, "ωB97M-V": -2.77}, {"member": "GaCH₃(g) + H* → GaH(CH₃)*", "r²SCAN+rVV10": -1.6, "HSE06-D3(BJ)": -1.56, "rev-vdW-DF2": -1.2, "RPBE": -0.57, "ωB97M-V": -1.37}, {"member": "GaCl(g) + H* → GaHCl*", "r²SCAN+rVV10": -1.04, "HSE06-D3(BJ)": -1.06, "rev-vdW-DF2": -0.57, "RPBE": 0.01, "ωB97M-V": -0.82}, {"member": "GaH(g) + H* → GaH₂*", "r²SCAN+rVV10": -1.79, "HSE06-D3(BJ)": -1.71, "rev-vdW-DF2": -1.36, "RPBE": -0.87, "ωB97M-V": -1.5}, {"member": "InCH₃(g) + H* → InH(CH₃)*", "r²SCAN+rVV10": -1.0, "HSE06-D3(BJ)": -0.99, "rev-vdW-DF2": -0.64, "RPBE": 0.04, "ωB97M-V": -0.92}, {"member": "SiH₂(g) + H* → SiH₃*", "note": "Its own record lists a doubt.", "r²SCAN+rVV10": -3.25, "HSE06-D3(BJ)": -3.25, "rev-vdW-DF2": -2.95, "RPBE": -2.41, "ωB97M-V": -3.04}], "agreement": {"margin": 0.03, "all methods but RPBE": {"on_each_member's_sign": {"agree": 6, "disagree": 0}, "on_each_pair's_order": {"agree": 14, "disagree": 1}}, "all methods": {"on_each_member's_sign": {"agree": 4, "disagree": 1, "too_close_to_tell": 1}, "on_each_pair's_order": {"agree": 14, "disagree": 1}}, "HSE06-D3(BJ) against r²SCAN+rVV10": {"on_each_member's_sign": {"agree": 6, "disagree": 0}, "on_each_pair's_order": {"agree": 15, "disagree": 0}, "mean_difference": 0.0267, "mean_absolute_difference_as_percent_of_the_mean_size": 1.7, "mean_absolute_difference_in_changes_between_members_as_percent_of_their_mean_size": 3.9}, "rev-vdW-DF2 against r²SCAN+rVV10": {"on_each_member's_sign": {"agree": 6, "disagree": 0}, "on_each_pair's_order": {"agree": 14, "disagree": 1}, "mean_difference": 0.39, "mean_absolute_difference_as_percent_of_the_mean_size": 20.0, "mean_absolute_difference_in_changes_between_members_as_percent_of_their_mean_size": 6.2}, "ωB97M-V against r²SCAN+rVV10": {"on_each_member's_sign": {"agree": 6, "disagree": 0}, "on_each_pair's_order": {"agree": 14, "disagree": 1}, "mean_difference": 0.215, "mean_absolute_difference_as_percent_of_the_mean_size": 11.0, "mean_absolute_difference_in_changes_between_members_as_percent_of_their_mean_size": 7.0}, "RPBE against r²SCAN+rVV10": {"on_each_member's_sign": {"agree": 4, "disagree": 1, "too_close_to_tell": 1}, "on_each_pair's_order": {"agree": 14, "disagree": 0, "too_close_to_tell": 1}, "mean_difference": 0.968, "mean_absolute_difference_as_percent_of_the_mean_size": 49.6, "mean_absolute_difference_in_changes_between_members_as_percent_of_their_mean_size": 8.7}}}]}